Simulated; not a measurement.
{"material": "amorphous In₆₆Zn₃₄ oxide", "family": "amorphous oxide semiconductors", "design": {"base": "In", "second": "Zn", "second_percent": 34, "third": null, "third_percent": 0, "fourth": null, "fourth_percent": 0}, "nominal_atomic_percent": {"In": 28.33, "O": 57.08, "Zn": 14.59}, "method": "One cell of this glass, which learned potentials quenched from the melt and DFT then relaxed. One cell's values scatter about the glass's. Springs kept the hot anions from pairing. So fast a quench leaves more disorder than a real glass has, and the composition may really crystallise or unmix. VASP then calculated the cells in r²SCAN+rVV10 at one k-point, without spin. A cell counts as relaxed if no force is over 0.15 eV/Å. A learned potential proposes how the ions follow a strain or a field, and directions in which it slides are pinned. That can leave one cell's modulus a fifth too high. The moduli are Voigt's averages, an upper bound. Neighbours are counted within 1.32 times the cation's usual distance to its three nearest anions, and their means are over the cations. The mean bond length averages each kind of bond's median. The formation energy is from the elements' crystals and molecules, whose runs had their own cutoff and k-meshes, with no correction. The electrons' responses are plain r²SCAN's. The spectrum is of independent electrons on a finer mesh, with the empty bands raised by HSE06's shift. Tauc's line is fitted where α is 30,000 to 200,000 per cm, and no gap is given where it ends well below the cells' lowest transitions. The index is at 633 nm, from ε∞ in a finite field, with that spectrum's dispersion.", "check_against_measurements": {"summary": "Against measurements on dense films and bulk glasses of oxides and oxynitrides, this method's mean error, and its root-mean-square error in a change, were: density 1% low and 5% (45 cases); Young's modulus 18% low and 21% (29 cases); index 1% high and 3% (34 cases); dielectric constant κ 3% low and 37% (76 cases); Tauc gap 13% low and 23% (31 cases, and 1 with no value). Over amorphous materials of all sorts, they were 1% high and 2% for 50 bond lengths, and 1% high and 13% for 53 coordination numbers. No formation energy or thermal conductivity was compared.", "properties": {"density": {"bar": "met", "least_change_taken_as_resolved": "12%"}, "Young's modulus": {"bar": "missed, with an error in a change of 21% (23% among films), against a bar of 11% and 64% for predicting no change", "least_change_taken_as_resolved": "26%"}, "refractive index": {"bar": "missed, with an error in a change of 4.1% among films, against a bar of 3.5% and 19% for predicting no change", "least_change_taken_as_resolved": "7%"}, "dielectric constant κ": {"bar": "missed, with an error in a change of 37% (45% among films), against a bar of 15% and 90% for predicting no change", "least_change_taken_as_resolved": "57%"}, "mean bond length": {"bar": "missed, with an error in a change of 2.7% among films, against a bar of 2% and 22% for predicting no change", "least_change_taken_as_resolved": "4%"}, "mean coordination number": {"bar": "missed, with an error in a change of 13% (15% among films), against a bar of 10% and 69% for predicting no change", "least_change_taken_as_resolved": "17%"}}}, "atoms_in_the_cell": {"In": 28, "O": 57, "Zn": 15}, "density_g_per_cm3": 6.439, "youngs_modulus_gpa": 77.584, "mean_coordination": 4.953, "mean_bond_length_angstrom": 2.102, "formation_energy_ev_per_atom": -1.671, "bulk_modulus_gpa": 81.982, "shear_modulus_gpa": 28.9, "failures": [], "structure_from_the_learned_potential": {"cubic_cell_side_angstrom": 10.978, "positions_angstrom": {"In": [[5.611, 1.957, 8.279], [10.255, 1.325, 0.852], [0.086, 0.957, 4.889], [7.485, 3.265, 3.972], [5.681, 3.75, 0.768], [1.741, 5.553, 5.42], [6.765, 4.925, 6.766], [7.179, 7.147, 9.689], [7.541, 8.059, 6.517], [0.406, 6.986, 1.811], [7.425, 9.271, 1.07], [1.58, 10.155, 0.391], [3.408, 4.477, 8.657], [4.903, 9.364, 9.245], [9.755, 5.935, 4.585], [10.649, 0.657, 8.722], [0.485, 9.044, 6.943], [8.306, 3.777, 9.701], [3.802, 2.658, 5.238], [3.891, 7.544, 6.511], [7.743, 5.971, 1.686], [5.404, 5.68, 4.096], [8.581, 0.277, 3.118], [10.053, 5.91, 8.038], [2.172, 8.881, 4.037], [3.126, 5.335, 1.51], [4.152, 8.697, 1.407], [0.3, 4.005, 10.684]], "O": [[1.309, 5.506, 0.673], [2.609, 3.84, 6.498], [2.895, 7.274, 2.196], [6.096, 0.119, 9.439], [9.485, 7.741, 5.735], [9.492, 9.931, 8.227], [8.145, 9.184, 3.038], [5.795, 8.287, 10.928], [1.23, 10.276, 5.394], [7.511, 1.287, 7.299], [5.678, 3.742, 5.108], [1.763, 7.641, 5.939], [8.134, 0.363, 1.002], [3.314, 6.633, 8.492], [10.86, 5.037, 6.353], [3.789, 4.141, 10.805], [5.91, 6.77, 6.076], [4.414, 1.135, 6.626], [3.642, 6.014, 5.018], [7.829, 5.196, 4.832], [8.625, 8.02, 10.927], [10.434, 3.286, 1.475], [3.866, 1.037, 3.966], [1.768, 1.346, 0.801], [9.478, 6.422, 2.531], [5.664, 9.931, 2.151], [6.947, 5.389, 10.791], [6.901, 1.225, 3.896], [6.552, 9.633, 5.515], [6.751, 8.751, 8.348], [7.366, 3.923, 2.036], [4.176, 8.856, 4.62], [10.666, 10.645, 10.642], [10.596, 0.52, 2.748], [6.681, 2.676, 10.125], [9.726, 5.243, 9.982], [0.174, 7.642, 8.497], [6.217, 7.046, 2.742], [0.771, 8.178, 0.083], [9.294, 10.727, 5.109], [3.587, 1.858, 9.036], [10.809, 1.796, 6.93], [9.444, 2.668, 4.566], [0.326, 8.287, 3.379], [2.584, 10.069, 2.251], [3.95, 9.489, 7.42], [1.368, 10.506, 8.318], [8.019, 6.466, 7.898], [5.358, 4.052, 8.018], [8.452, 3.949, 7.621], [4.598, 4.44, 2.534], [1.33, 4.15, 8.909], [0.624, 5.292, 3.682], [3.233, 9.174, 10.486], [1.499, 2.327, 4.07], [9.957, 2.308, 9.888], [4.981, 1.71, 1.071]], "Zn": [[2.975, 0.386, 7.84], [5.286, 0.784, 2.761], [6.542, 0.997, 0.134], [6.168, 8.778, 3.773], [3.335, 2.05, 10.91], [2.305, 1.059, 2.736], [1.952, 7.495, 9.591], [4.599, 10.439, 5.65], [7.694, 10.549, 8.415], [9.74, 8.958, 4.188], [7.464, 0.313, 5.668], [10.15, 8.76, 9.922], [9.014, 2.51, 6.536], [0.102, 3.433, 3.26], [0.86, 3.361, 7.226]]}}, "structure_relaxed_by_dft": {"cubic_cell_side_angstrom": 10.962, "positions_angstrom": {"In": [[5.593, 1.964, 8.272], [10.26, 1.311, 0.836], [0.09, 0.963, 4.872], [7.491, 3.272, 3.96], [5.665, 3.753, 0.769], [1.755, 5.53, 5.423], [6.769, 4.93, 6.768], [7.148, 7.124, 9.658], [7.56, 8.069, 6.512], [0.391, 6.961, 1.813], [7.411, 9.251, 1.065], [1.563, 10.117, 0.407], [3.397, 4.472, 8.648], [4.874, 9.337, 9.219], [9.756, 5.93, 4.597], [10.614, 0.625, 8.692], [0.453, 9.002, 6.902], [8.287, 3.756, 9.698], [3.814, 2.669, 5.226], [3.897, 7.539, 6.49], [7.745, 5.984, 1.649], [5.424, 5.677, 4.091], [8.569, 0.282, 3.1], [10.072, 5.871, 8.059], [2.176, 8.853, 4.02], [3.107, 5.312, 1.551], [4.158, 8.665, 1.403], [0.297, 3.992, 10.67]], "O": [[1.293, 5.455, 0.723], [2.614, 3.825, 6.505], [2.894, 7.26, 2.209], [6.046, 0.12, 9.43], [9.513, 7.756, 5.74], [9.446, 9.888, 8.203], [8.135, 9.171, 3.026], [5.777, 8.27, 10.905], [1.213, 10.25, 5.364], [7.497, 1.298, 7.297], [5.697, 3.731, 5.113], [1.767, 7.619, 5.921], [8.125, 0.356, 0.985], [3.341, 6.635, 8.479], [10.846, 5.03, 6.339], [3.767, 4.152, 10.801], [5.923, 6.779, 6.067], [4.413, 1.153, 6.627], [3.657, 5.986, 5.011], [7.826, 5.204, 4.833], [8.597, 7.966, 10.925], [10.396, 3.27, 1.471], [3.868, 1.014, 3.99], [1.744, 1.336, 0.797], [9.46, 6.403, 2.548], [5.66, 9.922, 2.138], [6.908, 5.376, 10.765], [6.899, 1.239, 3.878], [6.543, 9.626, 5.512], [6.722, 8.732, 8.332], [7.355, 3.937, 2.029], [4.18, 8.835, 4.606], [10.643, 10.604, 10.616], [10.592, 0.505, 2.734], [6.661, 2.66, 10.118], [9.691, 5.233, 10.008], [0.186, 7.621, 8.488], [6.202, 7.044, 2.712], [0.765, 8.143, 0.096], [9.279, 10.728, 5.093], [3.551, 1.899, 9.015], [10.798, 1.781, 6.914], [9.445, 2.68, 4.559], [0.327, 8.3, 3.344], [2.597, 10.052, 2.243], [3.933, 9.486, 7.391], [1.348, 10.471, 8.275], [8.043, 6.47, 7.882], [5.356, 4.062, 8.016], [8.456, 3.951, 7.623], [4.589, 4.411, 2.559], [1.289, 4.222, 8.879], [0.649, 5.3, 3.671], [3.213, 9.158, 10.464], [1.513, 2.335, 4.062], [9.957, 2.299, 9.854], [4.955, 1.718, 1.083]], "Zn": [[2.954, 0.393, 7.821], [5.275, 0.778, 2.766], [6.513, 0.986, 0.148], [6.151, 8.77, 3.772], [3.317, 2.05, 10.899], [2.309, 1.048, 2.739], [1.959, 7.512, 9.56], [4.584, 10.443, 5.631], [7.654, 10.539, 8.412], [9.73, 8.958, 4.166], [7.447, 0.326, 5.659], [10.126, 8.715, 9.917], [9.007, 2.517, 6.526], [0.131, 3.453, 3.231], [0.857, 3.345, 7.218]]}}, "run_times": ["melt and quench on the learned potential PET-MAD-S 1.6 (with VASP's single points, to correct its pressure), 6 runs (98 to 100 atoms): 2,386 to 5,766 s each on 16 vCPUs (AMD EPYC, Intel Xeon).", "r²SCAN+rVV10 relaxation in VASP, 6 runs (98 to 100 atoms): 1,049 to 2,602 s each on 16 vCPUs (AMD EPYC).", "r²SCAN response to a field in VASP, 4 runs (98 to 100 atoms): 1,736 to 2,977 s each on 16 vCPUs (AMD EPYC, Intel Xeon).", "r²SCAN+rVV10 force constants in VASP, 4 runs (98 to 100 atoms): 1,342 to 2,053 s each on 16 vCPUs (AMD EPYC, Intel Xeon).", "r²SCAN+rVV10 elastic constants in VASP, 6 runs (98 to 100 atoms): 2,568 to 3,587 s each on 16 vCPUs (AMD EPYC, Intel Xeon).", "HSE06 levels in VASP, 4 runs (98 to 100 atoms): 275 to 454 s each on 16 vCPUs (AMD EPYC, Intel Xeon).", "r²SCAN optical spectrum in VASP, 4 runs (98 to 100 atoms): 1,182 to 2,256 s each on 16 vCPUs (AMD EPYC, Intel Xeon)."]}